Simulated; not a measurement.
{"formula": "Hg2GeSiP4", "space_group": "I-4", "property": "surface energy and band edges", "of": {"face": "(1 0 1)", "terminations": ["Hg, with P at 0.83 Å and Ge at 1.26 Å beneath it as cut", "P, with Hg at 0.58 Å beneath it as cut"]}, "method": {"name": "r²SCAN on a slab", "program": "dft"}, "notes": ["The cut breaks 8.7 Hg–P (2.55 Å) and 2.9 Ge–P (2.34 Å) bonds per nm², for the two new faces together.", "The slab's two sides differ, so its energy and stress are their means, and any pair of numbers is in the order of the terminations.", "The slab is bare and stoichiometric. A learned potential (PET-OMat) chose its cut.", "The values leave out spin–orbit coupling."], "caution": "Some of these results are doubtful; see the notes after them.", "values": {"mean_surface_energy_J_per_m2": null, "ionisation_energy_eV": null, "electron_affinity_eV": null}, "structure": {"cell": {"a": 5.691, "c": 10.748}, "sites": [["Hg", "2a", 0, 0, 0], ["Hg", "2c", 0, 0.5, 0.25], ["Ge", "2b", 0, 0, 0.5], ["Si", "2d", 0, 0.5, 0.75], ["P", "8g", 0.2124, 0.2562, 0.628]], "relaxed_in": "r²SCAN", "starting_structure": "a calculated one from the Open Quantum Materials Database", "slab": {"atoms": 64, "thickness_A": 20.1, "surface_cell": {"a": 6.71, "b": 10.48, "gamma": 79.6}}}, "ground_state": {"method": "r²SCAN", "program": "dft", "energy_above_hull_meV_per_atom": 4, "magnetic_order": "none"}, "notes_on_the_results": {"notes": ["As cut, the slab has an electric field inside, from a polar cut or from charge that passes between its sides, and it wasn't relaxed. Another termination of this face needn't have one. Such a field tilts a slab's levels, and makes its energy depend on its thickness. So its figures are unreliable, and none is given as a value.", "The remaining notes are on the crystal's structure and ground state.", "Without spin–orbit coupling, a narrow gap in r²SCAN of a compound of Sb, Te, Hg or Tl can be too wide as well as too narrow."], "on_the_method": {"known_error": "None applies, since it gives no value."}}, "run_times": {"this_property": ["The learned potential PET-OMat, first guess at the structure, which DFT may not use (8 atoms): 7 s on 4 vCPUs (Intel Xeon).", "The learned potential PET-OMat, screening and relaxations of candidate slabs, 4 runs (at most 128 atoms): from 80 s (1 face) to 6.0 min (14 faces) on 16 vCPUs, summing to 11 min.", "r²SCAN single point, 26 runs: from 12 s (24 atoms, 25 k-points, cell with vacuum) to 5.1 min (96 atoms, 30 k-points, cell with vacuum) on 16 vCPUs (AMD EPYC), summing to 28 min.", "r²SCAN single point, 3 runs: from 19 s (8 atoms, 225 k-points) to 27 s (24 atoms, 9 k-points, cell with vacuum) on 4 vCPUs (AMD EPYC), summing to 67 s.", "r²SCAN single point (16 atoms, 702 k-points): 94 s on 16 vCPUs (AMD EPYC).", "r²SCAN single point, 2 runs: 13 s (8 atoms, 175 k-points) and 26 s (16 atoms, 108 k-points) on 4 vCPUs.", "r²SCAN relaxation in a fixed cell, 4 runs (cell with vacuum): from 31 s (24 atoms, 16 k-points, 7 steps) to 67 s (64 atoms, 8 k-points, 7 steps) on 16 vCPUs (AMD EPYC), summing to 3.2 min.", "r²SCAN single point with band energies, 2 runs (cell with vacuum): 52 s (40 atoms, 25 k-points, bands at 20 k-points) and 2.0 min (64 atoms, 15 k-points, bands at 22 k-points) on 16 vCPUs (AMD EPYC).", "r²SCAN single point with band energies (8 atoms, 5×5×5 k-mesh, bands at 1 k-point): 10 s on 4 vCPUs (AMD EPYC).", "HSE06 single point with band energies (8 atoms, 5×5×5 k-mesh, bands at 2 k-points): 23 s on 16 vCPUs (AMD EPYC).", "HSE06 single point, 2 runs (cell with vacuum): 48 s (24 atoms, 9 k-points) and 2.3 min (48 atoms, 6 k-points) on 16 vCPUs (AMD EPYC).", "Together these used 13 vCPU-hours.", "These runs were for 7 cuts of its faces together."]}}